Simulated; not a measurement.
{"formula": "GeSeS", "space_group": "P2_1/c", "property": "band gap under pressure", "method": {"name": "r²SCAN+rVV10, from cells of slightly less and more volume with the shape and atoms relaxed, at 0 K", "program": "dft", "known_error": "In our tests of r²SCAN on nine mostly stiff crystals without moments, the gap's dE/d ln V was on average 1.0 eV from the measured one and its dE/dP 7 meV per GPa, though a soft crystal's error per GPa can be many times that."}, "notes": ["Its molecules, chains or layers are only weakly bound to one another, so the modulus, and any slope per GPa, is rough.", "The remaining notes are on the crystal's structure and ground state.", "The gap in r²SCAN+rVV10 is typically 20 to 30% too narrow, by our tests."], "structure": {"cell": {"a": 6.207, "b": 8.434, "c": 5.989, "beta": 99.86}, "sites": [["Ge", "4e", 0.1269, 0.1388, 0.1275], ["Se", "4e", 0.2529, 0.6076, 0.5073], ["S", "4e", 0.2533, 0.1385, 0.4985]], "relaxed_in": "r²SCAN+rVV10", "starting_structure": "a calculated one, made by putting other elements into a structure from the Materials Project or the Crystallography Open Database and relaxing it with the learned potential PET-OMat"}, "values": {"gap_slope_with_pressure_meV_per_GPa": -205, "gap_slope_with_log_volume_eV": 3.29, "least_direct_gap_slope_with_log_volume_eV": 1.51, "hydrostatic_bulk_modulus_GPa": 16.1}, "ground_state": {"method": "r²SCAN+rVV10", "program": "dft", "energy_above_hull_meV_per_atom": 7, "band_gap_eV": 1.96, "magnetic_order": "none"}, "notes_on_the_results": {"notes": ["With 2% less and more volume (steps of 0.02 in ln V), and the shape and atoms relaxed, the pressure changes by +0.35 and −0.29 GPa, which is a bulk modulus of 16.1 GPa. Each 1% of volume changes a by 0.39%, b by 0.48% and c by 0.10%, and the angles too.", "The r²SCAN+rVV10 gap changes by −66 meV when squeezed and by +66 meV when stretched, so dE/d ln V is 3.29 eV and dE/dP is −205.1 meV per GPa.", "The least direct gap changes by −29 meV when squeezed and by +31 meV when stretched, so its dE/d ln V is 1.51 eV and its dE/dP is −93.9 meV per GPa."]}, "run_times": {"this_property": ["r²SCAN+rVV10 relaxation in a fixed cell, 9 runs (12 atoms, 126 k-points): from 9 s (2 steps) to 26 s (6 steps) on 16 vCPUs, summing to 2.6 min.", "r²SCAN+rVV10 single point with band energies, 3 runs (12 atoms, 36 k-points, bands at 57 k-points): 8 to 10 s each on 16 vCPUs (AMD EPYC), summing to 27 s.", "Together these used 49 vCPU-minutes."]}}